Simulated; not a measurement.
{"formula": "Ca2Pt5Au5", "space_group": "Pmmm", "property": "Mössbauer parameters", "of": {"nucleus": "197Au"}, "method": {"name": "r²SCAN", "program": "dft", "known_error": "Those of linear gold(I) were 11 to 38% too small, and those of square-planar gold(III) up to 1.9 mm/s off, most of all where the measured one is near zero."}, "notes": ["Spin–orbit coupling is left out, which can move the gradients at and beside Pt and Au. In our tests it moved some heavy elements' by next to nothing, and Bi's in Bi₂Se₃ by over half."], "values": {"sites": {"Au1": {"isomer_shift_mm_per_s": null, "quadrupole_splitting_mm_per_s": -3.64, "Vzz_1e21_V_per_m2": -31.9, "asymmetry": 0.67, "Vzz_axis": "along c"}, "Au2": {"isomer_shift_mm_per_s": null, "quadrupole_splitting_mm_per_s": -3.05, "Vzz_1e21_V_per_m2": -28.8, "asymmetry": 0.05, "Vzz_axis": "along a"}, "Au3": {"isomer_shift_mm_per_s": null, "quadrupole_splitting_mm_per_s": -3.24, "Vzz_1e21_V_per_m2": -29.9, "asymmetry": 0.38, "Vzz_axis": "along a"}}}, "structure": {"cell": {"a": 4.535, "b": 5.423, "c": 9.431}, "sites": [["Ca", "1a", 0, 0, 0], ["Ca", "1g", 0, 0.5, 0.5], ["Pt", "1d", 0.5, 0, 0.5], ["Pt", "4v", 0.5, 0.2512, 0.2544], ["Au", "1f", 0.5, 0.5, 0], ["Au", "2q", 0, 0, 0.3319], ["Au", "2r", 0, 0.5, 0.1752]], "relaxed_in": "r²SCAN", "starting_structure": "a calculated one from the Alexandria database"}, "ground_state": {"method": "r²SCAN", "program": "dft", "energy_above_hull_meV_per_atom": 25, "magnetic_order": "none"}, "notes_on_the_results": {"notes": ["The parameters are for atoms at rest. Velocities are for the γ ray of 77.3 keV. The splitting has the sign of eQVzz, for the ground level's tabulated quadrupole moment Q of +547 mb (Stone, IAEA, INDC(NDS)-0833, 2021). A site's number counts its element's sites in the structure's order.", "At Au1 the isomer shift comes out as +1.71 mm/s.", "At Au2 the isomer shift comes out as +2.13 mm/s.", "At Au3 the isomer shift comes out as +2.24 mm/s.", "By Löwdin's projections in the DFT code, Au1's d orbitals hold 9.69 electrons, and dxy + dx²−y² − (dxz + dyz)/2 − dz² is +0.07, with z along the axis of Vzz; Au2's d orbitals hold 9.67 electrons, and dxy + dx²−y² − (dxz + dyz)/2 − dz² is +0.08, with z along the axis of Vzz; Au3's d orbitals hold 9.69 electrons, and dxy + dx²−y² − (dxz + dyz)/2 − dz² is +0.06, with z along the axis of Vzz. These counts move charge from anions to cations, so they compare only between sites with like neighbours, and to about 0.03 electron. A positive imbalance makes Vzz more positive, but uneven p orbitals, which aren't counted, often outweigh it.", "The isomer shift is against a source in Pt, from the density at the nucleus by a straight line that is fitted to the measured shifts of 12 sites. It misses those by nearly a fifth of their range, so the shift isn't given as a value."]}, "run_times": {"this_property": ["r²SCAN single point with electric field gradients (12 atoms, 800 k-points): 76 s on 4 vCPUs (Intel Xeon).", "r²SCAN single point with electric field gradients on a coarser k-mesh as a check (12 atoms, 392 k-points): 25 s on 4 vCPUs (Intel Xeon).", "r²SCAN single point (12 atoms, 392 k-points): 23 s on 16 vCPUs (AMD EPYC).", "Together these used 13 vCPU-minutes."]}}